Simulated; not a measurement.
{"formula": "Cu2NiTe4", "space_group": "Imma", "property": "electric field gradients and quadrupole couplings", "method": {"name": "r²SCAN", "program": "our DFT code", "known_error": "In our tests on 74 crystals, none a known magnet or with a U, 83 quadrupole couplings lay typically 10% from the measured ones, but small ones can be far off, and in four salts with nearly degenerate d orbitals Fe's Mössbauer splittings were mostly 1.6 to 3 times too large."}, "notes": ["The gradients are for atoms at rest. Vzz is the tensor's principal value of largest size. A coupling is the size of eQVzz/h, for the isotope's tabulated quadrupole moment Q (Stone, IAEA, INDC(NDS)-0833, 2021). A site's number counts its element's sites in the structure's order.", "Spin–orbit coupling is left out, which can move the gradients at and beside Te. In our tests it moved some heavy elements' by next to nothing, and Bi's in Bi₂Se₃ by over half.", "The gradient at Ni is less sure than the known error says. In our repeats of gradients over 0.3 × 10²¹ V/m² that passed our other checks, our DFT code's and VASP's sizes differed by over a quarter at 17 of 48 sites of Ni and 12 of 44 of Ir, against 4% of all others.", "The gradients are those of the magnetic state, whose order, uneven filling of the orbitals or slight distortion can give a site a gradient or an asymmetry that the structure's symmetry forbids. Where it makes a site's atoms differ, the largest is given. An NQR line leaves out the hyperfine field of that order, which would split it."], "caution": "Some of these results are doubtful; see the notes after them.", "values": {"sites": {"Cu1": {"Vzz_1e21_V_per_m2": -0.85, "asymmetry": 0.15, "Vzz_axis": "towards a neighbouring Te", "isotope": "63Cu", "quadrupole_coupling_size_MHz": 4.5, "highest_NQR_line_MHz": 2.26}, "Cu2": {"Vzz_1e21_V_per_m2": -0.66, "asymmetry": 0.9, "Vzz_axis": "along a", "isotope": "63Cu", "quadrupole_coupling_size_MHz": 3.51, "highest_NQR_line_MHz": 1.98}, "Ni": {"Vzz_1e21_V_per_m2": -1.99, "asymmetry": 0.06, "isotope": "61Ni", "quadrupole_coupling_size_MHz": 7.79, "highest_NQR_line_MHz": 3.9}, "Te1": {"Vzz_1e21_V_per_m2": 4.65, "asymmetry": 0.06}, "Te2": {"Vzz_1e21_V_per_m2": -7.81, "asymmetry": 0.12}}}, "structure": {"cell": {"a": 7.623, "b": 7.729, "c": 11.055}, "sites": [["Cu", "4c", 0.25, 0.25, 0.25], ["Cu", "4e", 0, 0.25, 0.6305], ["Ni", "4a", 0, 0, 0], ["Te", "8h", 0, 0.013, 0.234], ["Te", "8i", 0.2294, 0.25, 0.0053]], "relaxed_in": "r²SCAN", "starting_structure": "a calculated one from the Alexandria database"}, "ground_state": {"method": "r²SCAN", "program": "our DFT code", "energy_above_hull_meV_per_atom": 65, "magnetic_order": "ferromagnetic", "kind_of_order_is_decided_in_this_method": false}, "notes_on_the_results": {"notes": ["At Cu1, a coarser mesh of k-points changes the gradient by 12%.", "At Cu2, a coarser mesh of k-points changes the gradient by 7%.", "By Löwdin's projections, Cu1's d orbitals hold 9.66 electrons, and dxy + dx²−y² − (dxz + dyz)/2 − dz² is −0.03, with z along the axis of Vzz; Cu2's d orbitals hold 9.74 electrons, and dxy + dx²−y² − (dxz + dyz)/2 − dz² is −0.01, with z along the axis of Vzz. These counts move charge from anions to cations, so they compare only between sites with like neighbours, and to about 0.03 electron. A positive imbalance makes Vzz more positive, but uneven p orbitals, which aren't counted, often outweigh it.", "At Ni, Te1 and Te2, a coarser mesh of k-points may change the gradient by up to a quarter, or by 0.04 × 10²¹ V/m² where it is small.", "Where the asymmetry is near 1, Vzz's sign and axis say little.", "The remaining notes are on the crystal's structure and ground state.", "The magnetic order is undecided, since the lowest states are too close to rank with confidence. DFT often gives a metal weak moments that the real one lacks, so this one's may not be real."]}, "run_times": {"this_property": ["Our DFT code, r²SCAN single point with electric field gradients, 2 runs (14 atoms, spin-polarised): 2.7 min (300 k-points) and 3.4 min (576 k-points) on 16 vCPUs (Intel Xeon).", "Our DFT code, r²SCAN single point (14 atoms, 300 k-points, spin-polarised): 3.0 min on 16 vCPUs (Intel Xeon).", "Together these used 2.4 vCPU-hours."]}}